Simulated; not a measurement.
{"formula": "Ca2CoSi2", "space_group": "C2/m", "property": "Bader charges", "method": {"name": "r²SCAN, with Bader's analysis of the density", "program": "our DFT code", "known_error": "In our tests on over 100 crystals, our DFT code's and VASP's mean charges of an element differed by 0.01 e in the median, and by about 0.3 e at most, in perchlorates, where our DFT code's match a calculation with all the electrons."}, "notes": ["Sites are numbered by element in the order of the structure's list, and are given only where an element's atoms differ by 0.05 e or more.", "A Bader charge is not an oxidation state: in a salt it's usually smaller, and in an alloy it also counts how the atoms share the space.", "Our own script averages the atoms' charges, and gives any maximum of the density on a bond between two like atoms of a non-metal or metalloid to those atoms.", "Electrons between the atoms, as in an electride, count as an atom's unless the density has a maximum there.", "The remaining notes are on the crystal's structure and ground state.", "r²SCAN puts the magnetic metals Cr, Fe and Co too low in energy beside many of their compounds, so one that has been made can seem unstable, most of all where that element is among its competing phases."], "caution": "The crystal's structure or ground state is in some doubt; see the notes after the results.", "structure": {"cell": {"a": 10.885, "b": 4.177, "c": 10.15, "beta": 120.45}, "sites": [["Ca", "4i", -0.0045, 0, 0.3288], ["Ca", "4i", 0.1878, 0, 0.1046], ["Co", "4i", 0.277, 0, 0.6233], ["Si", "4i", 0.3319, 0, 0.4353], ["Si", "4i", 0.5042, 0, 0.1254]], "relaxed_in": "r²SCAN", "starting_structure": "a guess, made by putting other elements into a structure that a learned potential had relaxed, and scaling its cell"}, "values": {"mean_charges_e": {"Ca": 1.32, "Co": -0.65, "Si": -1.0}, "charges_of_unlike_sites_e": {"Si1": -0.6, "Si2": -1.41}, "mean_basin_volumes_Å3": {"Ca": 14.2, "Co": 17.6, "Si": 26.7}}, "ground_state": {"method": "r²SCAN", "program": "our DFT code", "energy_above_hull_meV_per_atom": 106, "magnetic_order": "antiferromagnetic"}, "notes_on_the_results": {"notes": ["The remaining notes are on the crystal's structure and ground state.", "DFT often gives a metal weak moments that the real one lacks, so this one's may not be real."]}, "run_times": {"this_property": ["Our DFT code, r²SCAN single point with Bader charges (20 atoms, 240 k-points, spin-polarised): 2.4 min on 16 vCPUs (AMD EPYC)."]}}